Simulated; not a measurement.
{"formula": "Zr2CoPTe", "space_group": "P6_3/mmc", "property": "orbital make-up of the electronic states", "method": {"name": "r²SCAN, with Löwdin's projections of the states", "program": "our DFT code", "known_error": "In our tests on 61 crystals, our DFT code and VASP agreed within 0.05 eV on a centre and 1 point on a share nine times in ten, but another choice of orbitals often changes a share by 10 to 60% of itself, and typically moves a centre by 0.1 eV, or by 0.3 for an early metal's d and 0.7 for a metal's p."}, "notes": ["Our DFT code projects the states on free atoms' orbitals, made orthogonal by Löwdin's method, and our own script averages over energy, so counts and shares are approximate.", "A shell's centre is the mean energy of the middle 80% of its filled states, over all its element's atoms, and its marks are the means around their 10% and 90% points. Its count includes its share of the bonds, so a formally empty shell has one too.", "Energies are from the Fermi level, and states are counted down to −12 eV, or −17 for Zr 4d, P 3p, Te 5s and Te 5p. A shell may have gaps between its marks, so its centre is a mean and needn't be a level. Weight in a distant band can pull a mark far out, and the centre too.", "Densities of states are of both spins, and are converged to about 5%, except beside narrow peaks and in dips. Those at the Fermi level are averaged over about 0.1 eV, so beside a steep edge they take in its tail.", "The rest of the states lies in shells that aren't named, such as most elements' outer s, or in no orbital, as between the atoms. Most metals' empty p shells aren't projected on, so their neighbours' counts and shares take in part of that weight.", "These states are calculated without spin–orbit coupling, which would split Te 5p.", "The remaining notes are on the crystal's structure and ground state.", "r²SCAN can give a metal moments that are too large, or that the real one lacks, and can choose the wrong order."], "structure": {"cell": {"a": 3.794, "c": 15.02}, "sites": [["Zr", "4f", "1/3", "2/3", 0.639], ["Co", "2b", 0, 0, 0.25], ["P", "2c", "1/3", "2/3", 0.25], ["Te", "2a", 0, 0, 0]], "relaxed_in": "r²SCAN", "starting_structure": "a calculated one, made by putting other elements into a structure from the Materials Project or the Crystallography Open Database and relaxing it with the learned potential PET-OMat"}, "values": {"filled_shells": {"Zr 4d": {"electrons_per_atom": 3.2, "centre_eV": -2.71, "lower_mark_eV": -7.4, "upper_mark_eV": -0.4}, "Co 3d": {"electrons_per_atom": 7.9, "centre_eV": -2.14, "lower_mark_eV": -4.5, "upper_mark_eV": -0.9}, "P 3p": {"electrons_per_atom": 3.7, "centre_eV": -4.98, "lower_mark_eV": -6.6, "upper_mark_eV": -2.3}, "Te 5s": {"electrons_per_atom": 1.7, "centre_eV": -12.28, "lower_mark_eV": -13.0, "upper_mark_eV": -10.7}, "Te 5p": {"electrons_per_atom": 4.5, "centre_eV": -3.94, "lower_mark_eV": -5.7, "upper_mark_eV": -1.8}}, "states_at_the_fermi_level_per_eV_per_atom": 0.36, "mean_states_per_eV_per_atom_in_ranges_from_the_fermi_level": {"−1.5 to 0 eV": 0.71, "−0.3 to 0 eV": 0.52, "0 to 0.3 eV": 0.56, "0 to 1.5 eV": 0.59}, "shares_at_the_fermi_level_percent": {"Zr 4d": 60, "Co 3d": 24, "Te 5p": 4, "P 3p": 3, "the rest": 9}, "states_at_the_fermi_level_per_eV_per_atom_of_its_element": {"Zr 4d": 0.54, "Co 3d": 0.44, "P 3p": 0.05, "Te 5s": 0.004, "Te 5p": 0.077}}, "ground_state": {"method": "r²SCAN", "program": "our DFT code", "energy_above_hull_meV_per_atom": 43, "magnetic_order": "antiferromagnetic"}, "notes_on_the_results": {"notes": ["Within 1.5 eV of the Fermi level the density of states, per eV and atom and averaged over about 0.1 eV, is highest (1.21) at −1.20 eV. Within 1.5 eV of the Fermi level it is lowest (0.28) at −0.75 eV."]}, "run_times": {"this_property": ["Our DFT code, r²SCAN single point with density of states (10 atoms, 363 k-points, 2,000-point k-mesh for the density of states, spin-polarised): 68 s on 16 vCPUs (AMD EPYC)."]}}